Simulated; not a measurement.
{"formula": "RbFeTe2", "space_group": "C2/c", "property": "relaxed structure and formation energy", "method": {"name": "r²SCAN+rVV10", "program": "dft"}, "notes": ["A learned potential took the relaxation's first steps, and DFT finished it. No distortion of lower symmetry was looked for, except any that an order of spins or orbitals brings, so the crystal may be unstable against one.", "The values with spin–orbit coupling rest on a further run, with no atom moved and the spins started along c. All the others leave it out.", "The hull is built from a list of measured and predicted phases of these elements, in the same method. Most of those were relaxed by a learned potential and then loosely by DFT, which in a few left the potential's cell as it was.", "In our tests the cohesive energies of 22 transition metals missed by 0.4 eV per atom on average, and a compound carries its elements' errors in proportion.", "The formation energy is relative to bcc Rb, ferromagnetic bcc Fe and trigonal Te.", "r²SCAN's large moments can open a gap in a chalcogenide or pnictide of Fe, Co or Ni that is really a metal, as FeSe is, though a real gap may also be over twice as wide.", "r²SCAN+rVV10 can choose the wrong magnetic order, or give one to a crystal that really has none."], "values": {"formation_energy_eV_per_atom": -0.627, "energy_above_hull_meV_per_atom": 0, "cohesive_energy_eV_per_atom": 3.32, "band_gap_eV": 0.76, "gap_is_direct": false, "least_direct_gap_eV": 0.95, "density_g_per_cm3": 4.73, "volume_Å3_per_atom": 34.8, "magnetic_order": "antiferromagnetic", "kind_of_order_is_decided_in_this_method": true, "net_moment_μB_per_formula_unit": 0.0, "formation_energy_with_spin_orbit_eV_per_atom": -0.623, "band_gap_with_spin_orbit_eV": 0.65, "dimensions_of_bonding": 3, "is_polar": false, "nearest_neighbours_Å": {"Fe–Te": 2.55, "Rb–Te": 3.69}, "neighbours": {"Rb": "8 Te at 3.69 to 3.85 Å", "Fe": "4 Te (2 at 2.55 and 2 at 2.57 Å) and 2 Fe at 3.05 Å [FeTe₄ tetrahedron]", "Te": "2 Fe at 2.55 and 2.57 Å (73° apart) and 4 Rb at 3.69 to 3.85 Å"}, "lowest_mixture_of_other_formulas": [{"formula": "RbFe2Te3", "space_group": "Cmcm", "share_of_atoms": 0.75, "formation_energy_eV_per_atom": -0.474, "structure_is_from": "the Materials Project"}, {"formula": "Rb2Te2", "space_group": "Pbam", "share_of_atoms": 0.25, "formation_energy_eV_per_atom": -1.033, "structure_is_from": "the Materials Project"}], "energy_above_that_mixture_meV_per_atom": -13}, "structure": {"cell": {"a": 7.811, "b": 12.753, "c": 6.098, "beta": 113.54}, "sites": [["Rb", "4e", 0, 0.1352, 0.25], ["Fe", "4e", 0, 0.5028, 0.25], ["Te", "8f", 0.2002, 0.3846, 0.1061]], "relaxed_in": "r²SCAN+rVV10", "before_relaxation": {"source": "a guess, made by putting other elements into another crystal's structure, and relaxing or resizing it with learned potentials", "space_group": "C2/c", "cell": {"a": 8.028, "b": 12.767, "c": 5.969, "beta": 111.82}, "sites": [["Rb", "4e", 0, 0.1379, 0.25], ["Fe", "4e", 0, 0.5014, 0.25], ["Te", "8f", 0.2014, 0.3847, 0.1022]]}}, "notes_on_the_results": {"notes": ["Through its 4 Te, Fe shares edges with 2 Fe. That count leaves out Rb.", "Another structure of this formula, one built by analogy with a form of RbFeS₂, in space group Immm, lies 18 meV per atom above the crystal.", "The relaxed crystal is itself among the listed phases, one built by analogy with a form of RbFeSe₂.", "The band gap is indirect, from a point near k = (0.15, 0, −0.46) to the zone-boundary point k = (0, 1, 0). The least direct gap lies at a point near k = (0.17, 0, −0.46). Here k is in the reciprocal axes of the conventional cell."], "on_the_method": {"known_error": "On compounds with a large volume per atom in our tests, it missed measured formation enthalpies by 0.06 eV per atom and volumes by 1.7% on average. Its competing phases and elements may have used any of our builds. Put on one zero, their energies agreed within 0.13 meV per atom in nine of ten, but about one magnetic run in fifty ended in another state."}}, "run_times": {"relaxation_and_ground_state": ["The learned potential PET-OMat, first guess at the structure, which DFT may not use (8 atoms): 15 s on 4 vCPUs (Intel Xeon).", "r²SCAN+rVV10 single point, 2 runs (8 atoms): 13 s (36 k-points, spin-polarised) and 23 s (160 k-points, light settings) on 4 vCPUs.", "r²SCAN+rVV10 single point, 23 runs (spin-polarised): from 5 s (8 atoms, 160 k-points, light settings) to 51 s (16 atoms, 100 k-points, light settings) on 16 vCPUs, summing to 7.1 min.", "r²SCAN+rVV10 relaxation, 2 runs (8 atoms, spin-polarised): 40 s (80 k-points, 6 steps) and 69 s (175 k-points, 9 steps) on 16 vCPUs (Intel Xeon).", "r²SCAN+rVV10 single point (8 atoms, 36 k-points, spin-polarised): 62 s on 4 vCPUs (Intel Xeon).", "r²SCAN+rVV10 relaxation, 2 runs (8 atoms, spin-polarised): 59 s (175 k-points, 4 steps) and 4.9 min (150 k-points, 14 steps) on 16 vCPUs.", "r²SCAN+rVV10 single point with band energies, 4 runs (8 atoms, 150 k-points, spin-polarised): from 15 s (bands at 10 k-points) to 26 s (bands at 44 k-points) on 16 vCPUs, summing to 81 s.", "r²SCAN+rVV10 single point with band energies (8 atoms, 48 k-points, bands at 12 k-points, spin-polarised): 52 s on 4 vCPUs (Intel Xeon).", "r²SCAN+rVV10+SOC single point with band energies, 2 runs (8 atoms, 48 k-points): 19 s (bands at 12 k-points) and 24 s (with a search for the band edges over many further k-points) on 16 vCPUs (AMD EPYC).", "Together these used 4.7 vCPU-hours."]}}